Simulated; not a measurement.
{"formula": "La5Al9", "space_group": "R-3m", "property": "magnetic moments under pressure", "method": {"name": "r²SCAN, from cells of slightly less and more volume with the shape and atoms relaxed, at 0 K", "program": "dft", "known_error": "In our tests of r²SCAN on three strongly magnetic metals, the net moment's fall with pressure was within 12% of the measured one in two of them, but three times too small in YFe₂, and in 29 crystals whose d ln m/d ln V was 1 or more, another meta-GGA found no magnetic order in half, and typically differed by a factor of two in the rest."}, "caution": "The crystal's structure or ground state is in some doubt; see the notes after the results.", "structure": {"cell": {"a": 5.719, "c": 35.007}, "sites": [["La", "3a", 0, 0, 0], ["La", "6c", 0, 0, 0.1842], ["La", "6c", 0, 0, 0.2837], ["Al", "3b", 0, 0, 0.5], ["Al", "6c", 0, 0, 0.3721], ["Al", "18h", 0.1618, 0.8382, 0.0995]], "relaxed_in": "r²SCAN", "starting_structure": "a calculated one, made by putting other elements into a structure from the Materials Project or the Crystallography Open Database and relaxing it with the learned potential PET-OMat"}, "values": {"log_moment_slope_with_log_volume": 9.76, "hydrostatic_bulk_modulus_GPa": 65.3}, "ground_state": {"method": "r²SCAN", "program": "dft", "energy_above_hull_meV_per_atom": 18, "magnetic_order": "ferromagnetic", "kind_of_order_is_decided_in_this_method": false}, "notes_on_the_results": {"notes": ["With 2% less and more volume (steps of 0.02 in ln V), and the shape and atoms relaxed, in the same magnetic order, the pressure changes by +1.35 and −1.26 GPa, which is a bulk modulus of 65.3 GPa. Each 1% of volume changes a by 0.33% and c by 0.35%.", "The integral of the spin density's size, which is 0.05 μB per atom, changes by −21.67% when squeezed and by +17.39% when stretched, so d ln m/d ln V is 9.76. The net moment changes by −0.140 and +0.109 μB per formula unit.", "The remaining notes are on the crystal's structure and ground state.", "The magnetic order is undecided, since the lowest states are too close to rank with confidence. DFT often gives a metal weak moments that the real one lacks, so this one's may not be real."]}, "run_times": {"this_property": ["r²SCAN relaxation in a fixed cell, 5 runs (14 atoms, 338 k-points, spin-polarised): from 20 s (3 steps) to 42 s (4 steps) on 16 vCPUs, summing to 2.8 min."]}}